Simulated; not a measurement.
{"step": "cyclo[CH(CH2CH3)CH2CH2CH2CH2]* → cyclo[C(CH2CH3)CH2CH2CH2CH2]* + H*", "face": "Ru(0001)", "about": "Part of a network of reactions for the thermal atomic layer deposition of Ru on itself. The slab was cut from the crystal at rev-vdW-DF2's lattice (a = 2.711, c = 4.276 Å), and is 6.4 Å thick, with its lowest 50% of atoms held. In rev-vdW-DF2's tests of this slab with Cl, CO and an adatom, a finer k-mesh than the energies' moved an energy of adsorption by up to 0.01 eV (0.5%), a wider cell (where the site was the same) by 0.01 eV (0.6%), and more held layers by 0.07 eV (3.3%), where the percentages are of those energies' mean size.", "method": "Plane-wave PAW DFT in our DFT code. rev-vdW-DF2 made the structures and vibrations, from starts that learned potentials proposed, and r²SCAN+rVV10, optB88-vdW and RPBE are single points on those structures. optB88-vdW is close kin to rev-vdW-DF2, so their agreement shows little, and RPBE has no dispersion, so it binds large fragments too weakly. A star marks what is adsorbed. Each fragment is alone in its cell on a clean face, where a film that grows is crowded and rough. Energies are electronic, with no zero-point energy unless they say so. The slab is Ru64, with its lowest 32 atoms held, in a cell of 1.02 nm² by 25 Å, with a dipole correction. Its k-mesh is 2×2 shifted for structures and 3×3 shifted for energies, which are extrapolated from a Gaussian smearing of 0.2 eV. Each energy had a search for lower electronic states. rev-vdW-DF2's also tested for a magnet, and the other methods have spin only where it found one. Wavenumbers are with the slab held still, so by the reduced mass the stretch of a bond to one of its atoms is too low, by up to about half where that atom is much the lighter. Reactants and products are each at their lowest found, and apart, from runs that aren't among those timed here. Free molecules and solids were relaxed in rev-vdW-DF2 too, in cells and meshes of their own, and each method has one cutoff for them and the slab. Atoms count as bonded within 1.22 times the sum of their covalent radii plus 0.1 Å, and hollows of different stacking aren't told apart.", "search": "The learned potential PET-MAD began 18 scans and 40 guesses with the bonds half made, and refined the lowest, which it also tried at 24 other places. Another learned potential climbed from 32 copies of the lowest tops. DFT tried 4 of the lowest paths, and a lower one may exist. Moves between sites and conformers are taken to be faster than the step. One calculator jumped between all these structures, which is the likely cause of any warning on its trajectory's energy.", "known_errors": ["Against 15 barriers of small molecules on Ru, Rh, Ir and NiAl, derived from measurements (three are those of functionals that match molecular beams, one of them RPBE), the mean absolute error was 0.41 eV (46% of the mean size) in rev-vdW-DF2, 0.50 (55%) in r²SCAN+rVV10, 0.35 (39%) in optB88-vdW and 0.16 (18%) in RPBE. On average rev-vdW-DF2 put the 7 from the gas 0.56 eV (77%) too low, the 5 splittings on the surface 0.29 eV (31%) too low and the 3 recombinations 0.28 eV (22%) too high. In rev-vdW-DF2, 29 differences between them of over 0.2 eV (0.87 on average) were 58% off, and 86% had the right sign. So rev-vdW-DF2 missed our pass mark (0.2 eV and 25%, with differences under 50% off and 85% right in sign). RPBE met it. Trends between faces are barely tested. No measured case had a halogen, a precursor or a large ligand, or was on Mo or a silicide.", "A random 162 steps were searched again on PET-MAD alone, about three times as hard and from another seed. In rev-vdW-DF2 its top was over 0.1 eV lower (about 14% of a typical barrier) in 24, and that much higher in 11. Only 10 of the lower ones were converged saddles that lead to the products, and those were at most 0.5 eV lower.", "As a test of the program alone, VASP made r²SCAN+rVV10 single points on the same structures for 1099 steps of smaller fragments without spin. Its barriers differed from our DFT code's by a mean 0.004 eV (0.6% of their mean size), and by at most 0.03."], "outcome": "The top is a saddle that was converged on DFT's forces, with a negative curvature along its mode. DFT relaxations from its two sides gave the structures before and after it. Those could stop at 0.05 eV/Å, so either may be a shelf and no true minimum.", "top_above_the_reactants_eV": {"rev-vdW-DF2": 0.84, "r²SCAN+rVV10": 0.79, "optB88-vdW": 0.98, "RPBE": 1.33, "range": "0.54 eV, 55% of their mean size (0.19 eV without RPBE)"}, "top_above_the_free_molecule_eV": {"rev-vdW-DF2": -0.01, "r²SCAN+rVV10": -0.28, "optB88-vdW": 0.03, "RPBE": 1.83, "range": "2.11 eV, 393% of their mean size (0.31 eV without RPBE)", "signs": "differ, but only by RPBE's"}, "reaction_energy_eV": {"rev-vdW-DF2": 0.06, "r²SCAN+rVV10": -0.06, "optB88-vdW": 0.23, "RPBE": 0.62, "range": "0.68 eV, 280% of their mean size (0.29 eV without RPBE)", "signs": "differ"}, "rates": {"about": "By transition-state theory, at kT/h over the highest in free energy of the top and the two sides, with no tunnelling, diffusion or count of equivalent paths. Where two fragments meet, a constant is per site, and is to be multiplied by both coverages. The adsorbate's atoms vibrate harmonically on a rigid slab, with imaginary modes and those under 50 cm⁻¹ raised to that, which understates the entropy of what is loosely bound.", "°C": [200, 300, 400], "forward": {"rev-vdW-DF2_zero_point_change_to_the_top_eV": -0.18, "rev-vdW-DF2_prefactor_over_the_top_at_300_°C_per_s": "1.1e+12", "log10_rate_constant_per_s": {"rev-vdW-DF2": [4.9, 6.2, 7.2], "r²SCAN+rVV10": [5.4, 6.6, 7.5], "optB88-vdW": [3.4, 5.0, 6.1], "RPBE": [-0.3, 1.9, 3.5], "range": [5.7, 4.7, 4.0], "range_without_RPBE": [2.0, 1.6, 1.4]}}, "backward": {"rev-vdW-DF2_zero_point_change_to_the_top_eV": 0.0, "rev-vdW-DF2_prefactor_over_the_top_at_300_°C_per_s": "2.0e+13", "log10_rate_constant_per_s": {"rev-vdW-DF2": [4.9, 6.5, 7.5], "r²SCAN+rVV10": [4.2, 5.8, 7.0], "optB88-vdW": [5.2, 6.7, 7.7], "RPBE": [5.7, 7.1, 8.0], "range": [1.5, 1.3, 1.0], "range_without_RPBE": [1.0, 0.9, 0.7]}}, "from_the_gas": {"about": "Of an ideal gas that is trapped at every collision, and then either leaves or takes this step, on 15 sites a nm².", "collisions_per_site_and_s_at_10_Pa": [8100.0, 7400.0, 6800.0], "log10_chance_per_collision": {"rev-vdW-DF2": [-2.8, -3.1, -3.3], "r²SCAN+rVV10": [-0.3, -0.8, -1.3], "optB88-vdW": [-3.2, -3.4, -3.5], "RPBE": [-22.4, -19.3, -17.0], "range": [22.1, 18.5, 15.7], "range_without_RPBE": [2.9, 2.6, 2.2]}}}, "in_rev-vdW-DF2": {"apart": {"cyclo[CH(CH2CH3)CH2CH2CH2CH2]*": "no bond to the slab", "cyclo[C(CH2CH3)CH2CH2CH2CH2]*": "C to 1 Ru", "H*": "H to 3 Ru"}, "along_the_path": {"before": {"eV_against_the_top_on_the_structures_mesh": -0.86, "parting_C8–H9_Å": 1.14, "bonded": "no bond to the slab"}, "top": {"eV_against_the_top_on_the_structures_mesh": 0.0, "parting_C8–H9_Å": 1.59, "bonded": "C to 1 Ru; H to 1 Ru"}, "after": {"eV_against_the_top_on_the_structures_mesh": -0.51, "parting_C8–H9_Å": 2.46, "bonded": "H to 1 Ru; C to 1 Ru; H to 3 Ru"}}, "at_the_top": {"bonds_to_the_slab_Å": {"C8–Ru(s)": [2.45], "H9–Ru(s)": [1.67]}, "own_bonds_Å": {"C1–C5": 1.52, "C5–C8": 1.53, "C8–C10": 1.54, "C10–C13": 1.53, "C13–C16": 1.54, "C8–C19": 1.54, "C16–C19": 1.53}, "bader_charge_e": -0.14, "bader_charges_e": {"C1": 0.01, "C5": 0.04, "C8": -0.11, "C10": 0.03, "C13": 0.03, "C16": 0.02, "C19": 0.03}, "work_function_eV": {"clean": 5.3, "with_it": 4.12}, "d_band_centre_of_the_bonded_atoms_when_clean_eV": -1.46, "largest_move_of_a_slab_atom_Å": 0.11, "wavenumbers_cm-1": "908i 51 63 79 96 144 174 201 218 229 246 273 411 418 488 558 606 690 734 778 817 871 899 919 937 981 1000 1013 1028 1076 1098 1113 1142 1146 1181 1211 1237 1249 1266 1293 1304 1355 1372 1385 1390 1393 1408 1422 1429 1836 2593 2672 2687 2706 2733 2853 2877 2884 2949 2965 2975 2993 3016", "structure_Å": "C1 0.00 0.00 3.13; H2 0.64 0.00 2.21; H3 -0.23 1.05 3.34; H4 0.64 -0.40 3.93; C5 -1.27 -0.82 2.97; H6 -1.97 -0.29 2.26; H7 -1.82 -0.81 3.93; C8 -1.10 -2.27 2.54; H9 -0.06 -1.97 1.37; C10 -0.04 -3.05 3.35; H11 -0.16 -2.77 4.41; H12 1.00 -2.83 3.06; C13 -0.41 -4.53 3.16; H14 0.10 -4.93 2.24; H15 -0.06 -5.17 3.98; C16 -1.94 -4.55 2.96; H17 -2.21 -5.17 2.06; H18 -2.47 -5.07 3.77; C19 -2.36 -3.09 2.85; H20 -3.23 -2.93 2.16; H21 -2.74 -2.74 3.84; Ru(s) -0.97 -2.54 0.11"}}, "notes": ["In RPBE the reactant lies above the free molecule at this structure, so that method's rates here mean little.", "No barrier was sought between the gas and its adsorbed state."], "run_times": ["a search for a fragment's poses with the learned potential PET-MAD (85 atoms): 252 s on 16 vCPUs (AMD EPYC).", "a search for a step's saddles with the learned potential PET-MAD (85 atoms): 786 s on 16 vCPUs (AMD EPYC).", "rev-vdW-DF2 search for a saddle and its ends in our DFT code, with the learned potential PET-MAD choosing the steps, 2 runs (85 atoms): 358 to 533 s each on 16 vCPUs (AMD EPYC).", "rev-vdW-DF2 relaxation of a slab in our DFT code (64 atoms): 29 s on 16 vCPUs (AMD EPYC).", "rev-vdW-DF2 single point on a slab in our DFT code, with a search for lower electronic states, 3 runs (64 to 85 atoms): 18 to 319 s each on 16 vCPUs (AMD EPYC).", "r²SCAN+rVV10 single point on a slab in our DFT code, with a search for lower electronic states, 2 runs (64 to 85 atoms): 115 to 126 s each on 16 vCPUs (AMD EPYC).", "optB88-vdW single point on a slab in our DFT code, with a search for lower electronic states, 2 runs (64 to 85 atoms): 35 to 69 s each on 16 vCPUs (AMD EPYC).", "RPBE single point on a slab in our DFT code, with a search for lower electronic states, 2 runs (64 to 85 atoms): 31 to 51 s each on 16 vCPUs (AMD EPYC).", "searches for saddles and their ends with a learned potential, and not DFT (85 atoms): 24 s on one shared H100.", "rev-vdW-DF2 force constants of an adsorbate by finite differences in our DFT code, 4 runs (85 atoms): 405 to 618 s each on 16 vCPUs (AMD EPYC)."]}